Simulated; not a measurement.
{"formula": "PdAu6Zn8", "space_group": "R-3", "property": "Mössbauer parameters", "of": {"nucleus": "197Au"}, "method": {"name": "r²SCAN", "program": "dft", "known_error": "Those of linear gold(I) were 11 to 38% too small, and those of square-planar gold(III) up to 1.9 mm/s off, most of all where the measured one is near zero."}, "notes": ["Spin–orbit coupling is left out, which can move the gradients at and beside Au. In our tests it moved some heavy elements' by next to nothing, and Bi's in Bi₂Se₃ by over half.", "Where the asymmetry is near 1, the signs and Vzz's axis say little.", "The line was fitted to shifts from −1.47 to +2.45 mm/s, so one outside that range may be further off."], "structure": {"cell": {"a": 7.528, "c": 15.889}, "sites": [["Pd", "3a", 0, 0, 0], ["Au", "18f", 0.0011, 0.3511, 0.9401], ["Zn", "6c", 0, 0, 0.3356], ["Zn", "18f", 0.0009, 0.3068, 0.1132]], "relaxed_in": "r²SCAN", "starting_structure": "a calculated one from the Alexandria database"}, "values": {"sites": {"Au": {"isomer_shift_mm_per_s": null, "quadrupole_splitting_mm_per_s": 1.27, "Vzz_1e21_V_per_m2": 10.7, "asymmetry": 0.86, "Vzz_axis": "at 89° to its shortest bond (to Zn)"}}}, "ground_state": {"method": "r²SCAN", "program": "dft", "energy_above_hull_meV_per_atom": 79, "magnetic_order": "none"}, "notes_on_the_results": {"notes": ["The parameters are for atoms at rest. Velocities are for the γ ray of 77.3 keV. The splitting has the sign of eQVzz, for the ground level's tabulated quadrupole moment Q of +547 mb (Stone, IAEA, INDC(NDS)-0833, 2021).", "At Au the isomer shift comes out as +3.66 mm/s.", "By Löwdin's projections in the DFT code, Au's d orbitals hold 9.79 electrons, and dxy + dx²−y² − (dxz + dyz)/2 − dz² is 0.00, with z along the axis of Vzz. These counts move charge from anions to cations, so they compare only between sites with like neighbours, and to about 0.03 electron. A positive imbalance makes Vzz more positive, but uneven p orbitals, which aren't counted, often outweigh it.", "The isomer shift is against a source in Pt, from the density at the nucleus by a straight line that is fitted to the measured shifts of 12 sites. It misses those by nearly a fifth of their range, so the shift isn't given as a value."]}, "run_times": {"this_property": ["r²SCAN single point with electric field gradients (15 atoms, 784 k-points): 3.1 min on 4 vCPUs (Intel Xeon).", "r²SCAN single point with electric field gradients on a coarser k-mesh as a check (15 atoms, 400 k-points): 1.7 min on 4 vCPUs (Intel Xeon).", "r²SCAN single point (15 atoms, 7×7×7 k-mesh): 17 s on 16 vCPUs (Intel Xeon).", "Together these used 24 vCPU-minutes."]}}